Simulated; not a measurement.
{"formula": "Y2InS", "space_group": "R3m", "property": "relaxed structure and formation energy", "method": {"name": "r²SCAN+rVV10", "program": "dft"}, "notes": ["A learned potential took the relaxation's first steps, and DFT finished it. No distortion of lower symmetry was looked for, except any that an order of spins or orbitals brings, so the crystal may be unstable against one.", "The hull is built from a list of measured and predicted phases of these elements, in the same method. Most of those were relaxed by a learned potential and then loosely by DFT, which in a few left the potential's cell as it was.", "In our tests the cohesive energies of 22 transition metals missed by 0.4 eV per atom on average, and a compound carries its elements' errors in proportion.", "The states at the Fermi level are averaged over about 0.1 eV.", "A label such as Y1 counts that element's sites, in the structure's order.", "The formation energy is relative to hcp Y (ferromagnetic in r²SCAN+rVV10, unlike the real metal; the moments lower that metal by about 40 meV per Y atom), fcc In and orthorhombic S₈."], "caution": "Some of these results are doubtful; see the notes after them.", "structure": {"cell": {"a": 3.785, "c": 24.156}, "sites": [["Y", "3a", 0, 0, 0], ["Y", "3a", 0, 0, 0.1999], ["In", "3a", 0, 0, 0.4331], ["S", "3a", 0, 0, 0.601]], "relaxed_in": "r²SCAN+rVV10", "before_relaxation": {"source": "a calculated one from the Alexandria database", "space_group": "R3m", "cell": {"a": 3.796, "c": 24.439}, "sites": [["Y", "3a", 0, 0, 0], ["Y", "3a", 0, 0, 0.2008], ["In", "3a", 0, 0, 0.4336], ["S", "3a", 0, 0, 0.6013]]}}, "values": {"formation_energy_eV_per_atom": -1.391, "energy_above_hull_meV_per_atom": 84, "cohesive_energy_eV_per_atom": 4.99, "band_gap_eV": 0.0, "states_at_fermi_level_per_eV_per_atom": 0.52, "unenhanced_sommerfeld_coefficient_mJ_per_K2_per_mol_of_atoms": 1.22, "density_g_per_cm3": 5.4, "volume_Å3_per_atom": 24.97, "magnetic_order": "none", "dimensions_of_bonding": 3, "is_polar": true, "nearest_neighbours_Å": {"Y–S": 2.7, "Y–In": 3.25}, "neighbours": {"Y1": "3 S at 2.70 Å and 3 In at 3.25 Å", "Y2": "3 S at 2.73 Å and 3 In at 3.26 Å", "In": "6 Y (3 at 3.25 and 3 at 3.26 Å) [distorted trigonal prism]", "S": "6 Y (3 at 2.70 and 3 at 2.73 Å) [SY₆ octahedron]"}, "shortest_distances_of_other_pairs_Å": {"Y–Y": 3.78, "In–In": 3.78}, "lowest_mixture_of_other_formulas": [{"formula": "YS", "space_group": "Fm-3m", "share_of_atoms": 0.409, "formation_energy_eV_per_atom": -2.308, "structure_is_from": "the Materials Project"}, {"formula": "Y5In3S", "space_group": "P6_3/mcm", "share_of_atoms": 0.409, "formation_energy_eV_per_atom": -1.014, "structure_is_by_analogy": true}, {"formula": "Y3In5", "space_group": "Pnma", "share_of_atoms": 0.182, "formation_energy_eV_per_atom": -0.637, "structure_is_from": "the Materials Project"}], "energy_above_that_mixture_meV_per_atom": 84}, "notes_on_the_results": {"notes": ["Through its 3 S, each Y shares edges with 3 Y, and corners with 9 Y (Y–S–Y 88 to 179°). That count leaves out In.", "Another structure of this formula, one from Alexandria in space group R-3m, lies 51 meV per atom below the crystal. That structure has a formation energy of −1.442 eV per atom and 24.7 Å³ per atom, and is listed with 4 atoms in its primitive cell. On its own mesh of k-points, that structure's gap is zero in r²SCAN+rVV10.", "Weak moments appear on a coarse mesh of k-points, but the finest leaves only a net 0.06 μB in its cell of 4 atoms, which counts as a trace."], "on_the_method": {"known_error": "On compounds with a large volume per atom in our tests, it missed measured formation enthalpies by 0.06 eV per atom and volumes by 1.7% on average. Its competing phases and elements may have used any of our builds. Put on one zero, their energies agreed within 0.13 meV per atom in nine of ten, but about one magnetic run in fifty ended in another state."}}, "run_times": {"relaxation_and_ground_state": ["The learned potential PET-MAD, first guess at the structure, which DFT may not use (4 atoms): 13 s on 4 vCPUs (AMD EPYC).", "r²SCAN+rVV10 single point, 7 runs: from 7 s (4 atoms, 432 k-points, light settings) to 27 s (8 atoms, 196 k-points, spin-polarised, light settings) on 4 vCPUs, summing to 1.7 min.", "r²SCAN+rVV10 single point, 2 runs (8 atoms, 196 k-points, spin-polarised, light settings): 12 to 13 s each on 16 vCPUs (AMD EPYC).", "r²SCAN+rVV10 relaxation, 3 runs (4 atoms, spin-polarised, 5 steps): from 12 s (400 k-points) to 45 s (2,700 k-points) on 16 vCPUs (AMD EPYC), summing to 98 s.", "r²SCAN+rVV10 single point with band energies (4 atoms, 512 k-points, bands at 267 k-points): 22 s on 4 vCPUs (AMD EPYC).", "Together these used 42 vCPU-minutes."]}}